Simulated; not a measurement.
{"material": "TiB₂ on InGaAs₂(001)", "family": "semiconductors under one contact", "design": {"semiconductor": "InGaAs2", "face": "(001)", "contact": "TiB2"}, "name": "TiB₂ on InGaAs₂(001)", "semiconductor": "InGaAs2", "semiconductor_face": "(001)", "contact": "TiB2", "contact_structure": "AlB₂ type", "contact_space_group": "P6/mmm", "spin": "none, so any magnetic order is left out", "terminating_element": null, "segregated_element": null, "method": "Periodic cells of alternating semiconductor and contact, each with two interfaces and its own orientation of the contact, which takes the strain. The learned potential PET-MAD chose each cell's endings and arrangement. Our DFT code then relaxed all but the semiconductor's middle in r²SCAN (PAW, 480 eV). A barrier joins r²SCAN's Fermi level to the bulk's HSE06 band edges through the electrostatic potential in that middle, with spin–orbit coupling in the valence edge. It and the interface energy are means of the cell's two interfaces. The interface energy is against the bulk semiconductor and the strained contact, whose strain energy is the learned potential's, at the chemical potentials given, which are in the middle of any range that is left free, and against the pure element for any added atoms. That with no reservoir has each cell at the potentials that favour it least, of those that the two crystals allow with the difference between the two mixed elements held as given. A relaxation has settled once its forces are under 0.12 eV/Å and the next step promises under 0.03 eV, or once they are under 0.35 eV/Å and two steps have gained under 0.03 eV.", "check_against_measurements": {"summary": "The calculated electron barriers were compared with 84 published values, for cleanly laid metals and a few silicides on 16 semiconductors, and their difference between two semiconductors under one contact was 0.42 eV off (root mean square), or 0.38 eV without two partly finished cases. Diamond, SiC, GaN and ZnO were then set aside, as their barriers had been 0.6 to 1.2 eV off in separate checks of changing the contact, and on the other eleven it was 0.30 eV off, against 0.58 eV for predicting none, with barriers that were 0.16 eV too low on average, and nearly 0.4 eV on ZnS, ZnTe and CdTe. The difference between two contacts on one III–V crystal was worse than predicting none, and so was that between two nitrides or other such compounds on Si or Ge. On Ge, counting a later comparison, six of the seven contacts that were calculated under 0.35 eV measure 0.49 to 0.60. The ordered alloys, InAs, GaSb, AlSb, AlP, BP, BAs, BeTe, CdSe, the polar faces of CdS, compound contacts on any of these but Si and Ge, hole barriers, interface energies and the effect of changing the face are unchecked.", "properties": {"electron barrier": {"bar": "missed, with an error in a change of 0.42 eV, against a bar of 0.40 and 1.50 for predicting no change, once two partly finished cases are counted", "least_change_taken_as_resolved": "0.45 eV"}}, "failed": {"a barrier's change between two contacts on one III–V crystal": "an error in a change of 0.22 eV, against a bar of 0.40 and 0.17 for predicting no change", "a barrier's change between two nitrides or other such compounds on Si or Ge": "an error in a change of 0.36 eV, against a bar of 0.40 and 0.26 for predicting no change"}}, "notes": ["arsenic's chemical potential is against its layers as r²SCAN relaxed them, which lie much further apart than in grey arsenic", "every interface is clean and at 0 K; the search lets the outer 3 to 4 Å of each crystal mix, which for a reactive metal can take up most or all of the contact, as that may be only 11 Å thick", "the search is short and can miss the lowest arrangement, and the barriers have no image lowering or band bending", "the k-mesh is shifted to leave out the zone's centre, so states at a band's very edge aren't sampled; a negative barrier means that the Fermi level lies in the band, and its size is rough", "VASP supplied the band edges' small steps from the k-mesh to the true extrema, and the spin–orbit shift", "the two mixed elements' chemical potentials differ as the energies of formation of InAs and GaAs do, or as nearly as the contact allows", "InGaAs₂ is an ordered crystal, which stands for the alloy with equal parts"], "caution": "Some of these results are doubtful; see the notes after them.", "electron_barrier_eV": -0.08, "hole_barrier_eV": 0.6, "hse06_band_gap_eV": 0.52, "interface_energy_J_per_m2": 2.2, "interface_energy_with_no_reservoir_J_per_m2": 3.27, "values_are": "means over the cells", "cells_without_a_result": 0, "barrier_standard_error_eV": 0.09, "barrier_standard_error_is": "from the difference between a cell's two interfaces", "chemical_potentials_against_the_elements_eV": {"In": -0.36, "Ga": -0.49, "As": -0.36, "Ti": -1.68, "B": -0.84}, "cells": [{"contact_face": "(10-10)", "contact_strains_percent": [2.4, -3.9], "area_angstrom2": 86.3, "formula": "As46B90Ga20In20Ti54", "electron_barrier_eV": -0.1, "hole_barrier_eV": 0.62, "interface_energy_J_per_m2": 2.0, "rough_electron_barriers_at_the_semiconductors_upper_and_lower_faces_from_the_field_in_its_middle_eV": [-0.16, -0.03], "k_mesh": [4, 4, 1], "largest_force_eV_per_angstrom": 0.039, "relaxation_settled": true, "thickest_mixed_layer_angstrom": 0.0, "contact_atoms": 144, "contact_atoms_over_3.6_angstrom_from_the_semiconductors": 100, "structure_from_the_learned_potential": {"lattice_angstrom": [[4.154, 8.308, 0.0], [-8.308, 4.154, 0.0], [3.039, 2.721, 40.175]], "species": ["Ti", "Ti", "Ti", "Ti", "Ti", "Ti", "Ti", "Ti", "Ti", "B", "B", "B", "B", "B", "B", "B", "B", "B", "B", "B", "B", "B", "B", "B", "B", "B", "B", "Ti", "Ti", "Ti", "Ti", "Ti", "Ti", "Ti", "Ti", "Ti", "As", "As", "As", "As", "As", "In", "In", "In", "In", "In", "As", "As", "As", "As", "As", "Ga", "Ga", "Ga", "Ga", "Ga", "As", "As", "As", "As", "As", "In", "In", "In", "In", "In", "As", "As", "As", "As", "As", "Ga", "Ga", "Ga", "Ga", "Ga", "As", "As", "As", "As", "As", "In", "In", "In", "In", "In", "As", "As", "As", "As", "As", "Ga", "Ga", "Ga", "Ga", "Ga", "As", "As", "As", "As", "As", "In", "In", "In", "In", "In", "As", "As", "As", "As", "As", "Ga", "Ga", "Ga", "Ga", "Ga", "As", "As", "As", "As", "As", "As", "Ti", "Ti", "Ti", "Ti", "Ti", "Ti", "Ti", "Ti", "Ti", "B", "B", "B", "B", "B", "B", "B", "B", "B", "B", "B", "B", "B", "B", "B", "B", "B", "B", "Ti", "Ti", "Ti", "Ti", "Ti", "Ti", "Ti", "Ti", "Ti", "B", "B", "B", "B", "B", "B", "B", "B", "B", "B", "B", "B", "B", "B", "B", "B", "B", "B", "Ti", "Ti", "Ti", "Ti", "Ti", "Ti", "Ti", "Ti", "Ti", "B", "B", "B", "B", "B", "B", "B", "B", "B", "B", "B", "B", "B", "B", "B", "B", "B", "B", "Ti", "Ti", "Ti", "Ti", "Ti", "Ti", "Ti", "Ti", "Ti", "B", "B", "B", "B", "B", "B", "B", "B", "B", "B", "B", "B", "B", "B", "B", "B", "B", "B"], "cartesian_positions_angstrom": [[-7.93, 4.323, -15.952], [-6.545, 7.098, -15.945], [-2.386, 1.55, -15.937], [-5.158, 2.935, -15.942], [-5.161, 9.863, -15.936], [-3.77, 5.705, -15.935], [-1.006, 4.324, -15.928], [0.384, 7.1, -15.925], [-2.381, 8.48, -15.92], [-5.858, 5.026, -15.087], [-4.465, 7.776, -15.059], [-0.312, 2.239, -15.054], [-3.081, 3.617, -15.048], [1.069, 5.031, -15.051], [2.464, 7.785, -15.05], [-3.091, 10.554, -15.049], [-1.69, 6.403, -15.029], [-0.296, 9.177, -15.021], [-6.559, 3.63, -14.271], [0.375, 3.628, -14.207], [-2.387, 5.008, -14.204], [-0.981, 0.859, -14.188], [-3.774, 9.173, -14.194], [-5.166, 6.398, -14.192], [1.769, 6.402, -14.183], [-0.986, 7.795, -14.187], [-3.772, 2.241, -14.165], [-4.517, 4.311, -13.41], [-5.86, 8.468, -13.385], [-7.206, 5.706, -13.38], [-3.081, 7.082, -13.349], [-1.707, 2.88, -13.337], [-4.476, 11.267, -13.332], [-1.709, 9.91, -13.327], [-0.309, 5.72, -13.329], [1.175, 8.506, -13.27], [0.429, 3.618, -11.986], [-2.588, 4.87, -11.96], [-3.902, 9.112, -11.966], [-0.9, 7.922, -11.934], [-6.523, 3.795, -11.83], [2.183, 6.898, -10.716], [-2.111, 1.84, -10.613], [-6.307, 6.137, -10.286], [-1.964, 6.435, -9.878], [-2.114, 10.245, -9.879], [0.318, 6.22, -8.733], [-0.127, 2.021, -8.737], [-3.986, 2.042, -8.682], [-4.237, 6.302, -8.655], [-4.374, 10.426, -8.644], [-4.133, 4.145, -7.301], [-4.226, 8.37, -7.242], [-0.002, 0.018, -7.272], [0.02, 4.107, -7.364], [0.064, 8.279, -7.286], [-6.216, 4.152, -5.942], [2.03, 4.141, -5.908], [2.097, 8.311, -5.894], [-2.046, 4.17, -5.963], [-2.07, 8.307, -5.965], [-2.077, 10.385, -4.323], [-6.231, 6.231, -4.323], [2.077, 6.231, -4.323], [-2.077, 2.077, -4.323], [-2.077, 6.231, -4.323], [-4.154, 2.077, -2.726], [-4.154, 6.231, -2.726], [-4.154, 10.385, -2.726], [0.0, 2.077, -2.726], [0.0, 6.231, -2.726], [-4.154, 4.154, -1.363], [-4.154, 8.308, -1.363], [0.0, 0.0, -1.363], [0.0, 4.154, -1.363], [0.0, 8.308, -1.363], [-6.231, 4.154, 0.0], [2.077, 4.154, 0.0], [2.077, 8.308, 0.0], [-2.077, 4.154, 0.0], [-2.077, 8.308, 0.0], [-2.077, 10.385, 1.597], [-6.231, 6.231, 1.597], [2.077, 6.231, 1.597], [-2.077, 2.077, 1.597], [-2.077, 6.231, 1.597], [-4.154, 2.077, 3.195], [-4.154, 6.231, 3.195], [-4.154, 10.385, 3.195], [0.0, 2.077, 3.195], [0.0, 6.231, 3.195], [-4.154, 4.154, 4.557], [-4.154, 8.308, 4.557], [0.0, 0.0, 4.557], [0.0, 4.154, 4.557], [0.0, 8.308, 4.557], [-6.214, 4.139, 5.923], [2.084, 4.063, 5.914], [2.079, 8.328, 5.965], [-2.087, 4.237, 5.918], [-2.088, 8.271, 5.936], [-1.958, 10.358, 7.484], [2.044, 6.147, 7.451], [-2.046, 2.194, 7.5], [-6.141, 6.161, 7.576], [-2.234, 6.253, 7.623], [-4.09, 10.301, 8.985], [-0.063, 6.274, 9.086], [0.05, 2.103, 9.115], [-4.104, 2.226, 9.178], [-4.227, 6.07, 9.422], [0.912, 8.375, 9.893], [3.4, 8.234, 10.01], [0.164, 4.217, 10.407], [-4.334, 8.329, 10.442], [-4.379, 3.945, 11.103], [2.08, 5.105, 11.771], [-1.546, 3.782, 12.26], [-4.063, 11.746, 12.33], [-2.692, 7.719, 12.34], [1.18, 9.064, 12.398], [-6.874, 6.263, 12.406], [-0.757, 1.521, 13.653], [2.034, 6.983, 13.704], [-3.546, 2.926, 13.701], [-4.886, 7.106, 13.72], [-6.187, 4.223, 13.72], [0.66, 4.29, 13.728], [-3.488, 9.797, 13.778], [-2.124, 5.689, 13.79], [-0.751, 8.42, 13.808], [-6.948, 6.341, 14.565], [-0.036, 6.345, 14.576], [-4.19, 11.897, 14.582], [-4.187, 4.992, 14.588], [-1.424, 10.499, 14.592], [-1.432, 3.593, 14.596], [1.334, 9.114, 14.61], [-5.564, 9.125, 14.645], [-2.819, 7.746, 14.658], [-2.122, 2.204, 15.409], [-7.649, 4.963, 15.409], [-6.264, 7.741, 15.445], [-4.883, 10.509, 15.451], [-0.731, 4.974, 15.454], [0.658, 7.719, 15.458], [-3.516, 6.36, 15.467], [-4.875, 3.584, 15.466], [-2.118, 9.131, 15.482], [-0.039, 2.891, 16.308], [2.733, 8.432, 16.314], [-2.806, 4.279, 16.332], [-5.58, 5.66, 16.332], [-2.808, 11.205, 16.336], [-0.035, 9.813, 16.337], [-1.423, 7.044, 16.35], [1.349, 5.656, 16.346], [-4.196, 8.436, 16.358], [-3.504, 6.355, 17.238], [-0.73, 4.966, 17.229], [-6.272, 7.733, 17.228], [-4.883, 3.586, 17.232], [-2.114, 2.2, 17.212], [-7.655, 4.97, 17.206], [-2.114, 9.126, 17.244], [0.658, 7.735, 17.23], [-4.884, 10.516, 17.233], [-4.193, 4.969, 18.102], [-1.423, 3.581, 18.091], [-6.965, 6.351, 18.09], [-1.422, 10.51, 18.103], [1.349, 9.124, 18.092], [-4.191, 11.897, 18.092], [-2.808, 7.738, 18.107], [-0.036, 6.351, 18.102], [-5.58, 9.124, 18.1], [-3.497, 2.891, 18.969], [-0.731, 1.508, 18.961], [-6.272, 4.279, 18.969], [-0.728, 8.43, 18.975], [2.04, 7.049, 18.972], [-3.502, 9.819, 18.974], [-2.114, 5.66, 18.973], [0.653, 4.274, 18.969], [-4.888, 7.046, 18.972], [-4.193, 4.967, 19.852], [-1.423, 3.582, 19.849], [-6.965, 6.352, 19.847], [-1.422, 10.509, 19.853], [1.348, 9.124, 19.85], [-4.193, 11.897, 19.849], [-2.808, 7.738, 19.855], [-0.038, 6.352, 19.854], [-5.58, 9.124, 19.851], [-4.885, 3.583, 20.724], [-2.115, 2.199, 20.726], [-7.657, 4.969, 20.722], [-2.114, 9.124, 20.723], [0.655, 7.738, 20.726], [-4.886, 10.51, 20.722], [-3.502, 6.351, 20.724], [-0.731, 4.966, 20.724], [-6.272, 7.737, 20.721], [-0.035, 9.815, 21.604], [2.729, 8.432, 21.604], [-2.81, 11.202, 21.6], [-1.422, 7.044, 21.599], [1.346, 5.662, 21.601], [-4.195, 8.432, 21.596], [-2.807, 4.274, 21.604], [-0.04, 2.891, 21.6], [-5.58, 5.66, 21.599], [-4.886, 3.582, 22.476], [-2.113, 2.199, 22.485], [-7.658, 4.97, 22.477], [-2.114, 9.125, 22.471], [0.654, 7.739, 22.482], [-4.888, 10.51, 22.476], [-3.504, 6.35, 22.473], [-0.73, 4.964, 22.479], [-6.273, 7.738, 22.474], [-1.422, 10.507, 23.346], [1.348, 9.123, 23.357], [-4.198, 11.894, 23.347], [-2.81, 7.74, 23.328], [-0.037, 6.35, 23.348], [-5.58, 9.125, 23.345], [-4.2, 4.962, 23.344], [-1.419, 3.581, 23.358], [-6.966, 6.353, 23.345]]}, "structure_relaxed_in_r2scan": {"lattice_angstrom": [[4.154, 8.308, 0.0], [-8.308, 4.154, 0.0], [3.002, 2.74, 40.23]], "species": ["Ti", "Ti", "Ti", "Ti", "Ti", "Ti", "Ti", "Ti", "Ti", "B", "B", "B", "B", "B", "B", "B", "B", "B", "B", "B", "B", "B", "B", "B", "B", "B", "B", "Ti", "Ti", "Ti", "Ti", "Ti", "Ti", "Ti", "Ti", "Ti", "As", "As", "As", "As", "As", "In", "In", "In", "In", "In", "As", "As", "As", "As", "As", "Ga", "Ga", "Ga", "Ga", "Ga", "As", "As", "As", "As", "As", "In", "In", "In", "In", "In", "As", "As", "As", "As", "As", "Ga", "Ga", "Ga", "Ga", "Ga", "As", "As", "As", "As", "As", "In", "In", "In", "In", "In", "As", "As", "As", "As", "As", "Ga", "Ga", "Ga", "Ga", "Ga", "As", "As", "As", "As", "As", "In", "In", "In", "In", "In", "As", "As", "As", "As", "As", "Ga", "Ga", "Ga", "Ga", "Ga", "As", "As", "As", "As", "As", "As", "Ti", "Ti", "Ti", "Ti", "Ti", "Ti", "Ti", "Ti", "Ti", "B", "B", "B", "B", "B", "B", "B", "B", "B", "B", "B", "B", "B", "B", "B", "B", "B", "B", "Ti", "Ti", "Ti", "Ti", "Ti", "Ti", "Ti", "Ti", "Ti", "B", "B", "B", "B", "B", "B", "B", "B", "B", "B", "B", "B", "B", "B", "B", "B", "B", "B", "Ti", "Ti", "Ti", "Ti", "Ti", "Ti", "Ti", "Ti", "Ti", "B", "B", "B", "B", "B", "B", "B", "B", "B", "B", "B", "B", "B", "B", "B", "B", "B", "B", "Ti", "Ti", "Ti", "Ti", "Ti", "Ti", "Ti", "Ti", "Ti", "B", "B", "B", "B", "B", "B", "B", "B", "B", "B", "B", "B", "B", "B", "B", "B", "B", "B"], "cartesian_positions_angstrom": [[-7.876, 4.304, -16.008], [-6.491, 7.076, -15.989], [-2.331, 1.532, -15.985], [-5.109, 2.921, -16.003], [-5.108, 9.849, -15.985], [-3.72, 5.689, -15.982], [-0.952, 4.304, -15.973], [0.444, 7.077, -15.971], [-2.333, 8.462, -15.975], [-5.808, 5.0, -15.143], [-4.415, 7.766, -15.113], [-0.256, 2.222, -15.096], [-3.032, 3.607, -15.097], [1.123, 5.005, -15.092], [2.524, 7.767, -15.095], [-3.038, 10.538, -15.122], [-1.634, 6.381, -15.087], [-0.244, 9.162, -15.09], [-6.506, 3.608, -14.36], [0.43, 3.606, -14.241], [-2.333, 4.988, -14.24], [-0.924, 0.842, -14.24], [-3.727, 9.16, -14.263], [-5.115, 6.378, -14.239], [1.828, 6.389, -14.219], [-0.932, 7.784, -14.249], [-3.721, 2.231, -14.228], [-4.484, 4.292, -13.44], [-5.79, 8.462, -13.425], [-7.154, 5.638, -13.412], [-3.033, 7.08, -13.395], [-1.67, 2.879, -13.361], [-4.38, 11.274, -13.373], [-1.651, 9.903, -13.397], [-0.261, 5.685, -13.377], [1.226, 8.499, -13.338], [0.515, 3.567, -12.051], [-2.532, 4.935, -12.022], [-3.806, 9.092, -12.035], [-0.814, 7.862, -12.076], [-6.436, 3.777, -11.742], [2.173, 6.892, -10.663], [-2.211, 1.821, -10.679], [-6.365, 5.848, -10.079], [-2.077, 6.946, -9.81], [-2.181, 9.977, -9.76], [0.206, 6.224, -8.756], [-0.25, 2.051, -8.715], [-4.013, 2.07, -8.662], [-4.264, 6.252, -8.578], [-4.43, 10.445, -8.572], [-4.145, 4.123, -7.27], [-4.287, 8.358, -7.218], [-0.051, 0.035, -7.255], [-0.028, 4.157, -7.377], [0.059, 8.275, -7.304], [-6.248, 4.153, -5.932], [1.974, 4.144, -5.889], [2.064, 8.317, -5.867], [-2.065, 4.168, -5.934], [-2.093, 8.308, -5.964], [-2.077, 10.385, -4.323], [-6.231, 6.231, -4.323], [2.077, 6.231, -4.323], [-2.077, 2.077, -4.323], [-2.077, 6.231, -4.323], [-4.154, 2.077, -2.726], [-4.154, 6.231, -2.726], [-4.154, 10.385, -2.726], [0.0, 2.077, -2.726], [0.0, 6.231, -2.726], [-4.154, 4.154, -1.363], [-4.154, 8.308, -1.363], [0.0, 0.0, -1.363], [0.0, 4.154, -1.363], [0.0, 8.308, -1.363], [-6.231, 4.154, 0.0], [2.077, 4.154, 0.0], [2.077, 8.308, 0.0], [-2.077, 4.154, 0.0], [-2.077, 8.308, 0.0], [-2.077, 10.385, 1.597], [-6.231, 6.231, 1.597], [2.077, 6.231, 1.597], [-2.077, 2.077, 1.597], [-2.077, 6.231, 1.597], [-4.154, 2.077, 3.195], [-4.154, 6.231, 3.195], [-4.154, 10.385, 3.195], [0.0, 2.077, 3.195], [0.0, 6.231, 3.195], [-4.154, 4.154, 4.557], [-4.154, 8.308, 4.557], [0.0, 0.0, 4.557], [0.0, 4.154, 4.557], [0.0, 8.308, 4.557], [-6.216, 4.15, 5.921], [2.082, 4.069, 5.908], [2.075, 8.336, 5.951], [-2.094, 4.243, 5.915], [-2.092, 8.289, 5.909], [-1.955, 10.361, 7.48], [2.022, 6.156, 7.446], [-2.078, 2.194, 7.502], [-6.144, 6.175, 7.584], [-2.284, 6.284, 7.595], [-4.099, 10.276, 8.957], [-0.116, 6.308, 9.041], [0.034, 2.098, 9.092], [-4.121, 2.203, 9.185], [-4.234, 6.087, 9.438], [0.938, 8.358, 9.927], [3.436, 8.209, 10.022], [0.063, 4.228, 10.353], [-4.468, 8.351, 10.466], [-4.416, 3.946, 11.123], [1.925, 5.201, 11.604], [-1.554, 3.803, 12.257], [-4.072, 11.737, 12.322], [-2.719, 7.718, 12.398], [1.196, 9.071, 12.423], [-6.847, 6.293, 12.43], [-0.74, 1.522, 13.66], [2.047, 6.951, 13.686], [-3.539, 2.933, 13.705], [-4.856, 7.079, 13.757], [-6.187, 4.223, 13.723], [0.677, 4.304, 13.706], [-3.47, 9.811, 13.789], [-2.105, 5.684, 13.801], [-0.738, 8.416, 13.806], [-6.943, 6.347, 14.573], [-0.032, 6.348, 14.586], [-4.181, 11.889, 14.592], [-4.174, 4.988, 14.592], [-1.408, 10.498, 14.596], [-1.414, 3.588, 14.6], [1.35, 9.108, 14.604], [-5.524, 9.107, 14.62], [-2.807, 7.75, 14.651], [-2.107, 2.2, 15.416], [-7.644, 4.962, 15.414], [-6.251, 7.74, 15.443], [-4.873, 10.504, 15.449], [-0.712, 4.966, 15.451], [0.673, 7.718, 15.448], [-3.492, 6.356, 15.471], [-4.866, 3.584, 15.465], [-2.102, 9.126, 15.479], [-0.03, 2.886, 16.306], [2.745, 8.43, 16.306], [-2.795, 4.272, 16.33], [-5.565, 5.659, 16.322], [-2.791, 11.202, 16.335], [-0.021, 9.815, 16.332], [-1.407, 7.039, 16.348], [1.364, 5.654, 16.334], [-4.181, 8.433, 16.352], [-3.489, 6.353, 17.236], [-0.714, 4.961, 17.223], [-6.261, 7.732, 17.218], [-4.869, 3.583, 17.225], [-2.098, 2.193, 17.209], [-7.646, 4.971, 17.206], [-2.1, 9.123, 17.236], [0.675, 7.733, 17.222], [-4.873, 10.513, 17.224], [-4.177, 4.967, 18.096], [-1.408, 3.579, 18.088], [-6.956, 6.351, 18.085], [-1.409, 10.506, 18.097], [1.365, 9.12, 18.089], [-4.181, 11.897, 18.087], [-2.794, 7.738, 18.103], [-0.02, 6.35, 18.096], [-5.568, 9.122, 18.095], [-3.486, 2.889, 18.964], [-0.717, 1.506, 18.968], [-6.258, 4.276, 18.966], [-0.711, 8.428, 18.976], [2.051, 7.046, 18.97], [-3.49, 9.818, 18.97], [-2.099, 5.657, 18.97], [0.666, 4.272, 18.968], [-4.875, 7.045, 18.974], [-4.179, 4.965, 19.85], [-1.41, 3.58, 19.849], [-6.953, 6.352, 19.846], [-1.407, 10.507, 19.851], [1.363, 9.121, 19.85], [-4.182, 11.895, 19.849], [-2.794, 7.736, 19.854], [-0.024, 6.352, 19.852], [-5.566, 9.123, 19.851], [-4.871, 3.582, 20.723], [-2.101, 2.197, 20.726], [-7.645, 4.968, 20.724], [-2.1, 9.123, 20.723], [0.67, 7.739, 20.728], [-4.873, 10.509, 20.724], [-3.488, 6.352, 20.719], [-0.718, 4.967, 20.725], [-6.258, 7.737, 20.722], [-0.023, 9.814, 21.608], [2.744, 8.432, 21.606], [-2.796, 11.201, 21.607], [-1.406, 7.046, 21.603], [1.359, 5.66, 21.606], [-4.181, 8.433, 21.6], [-2.791, 4.272, 21.602], [-0.025, 2.891, 21.608], [-5.571, 5.658, 21.598], [-4.872, 3.583, 22.476], [-2.1, 2.198, 22.49], [-7.644, 4.969, 22.485], [-2.102, 9.124, 22.475], [0.671, 7.738, 22.488], [-4.877, 10.508, 22.485], [-3.49, 6.349, 22.47], [-0.716, 4.967, 22.484], [-6.258, 7.741, 22.48], [-1.41, 10.508, 23.352], [1.364, 9.123, 23.367], [-4.185, 11.892, 23.362], [-2.795, 7.742, 23.33], [-0.02, 6.354, 23.359], [-5.565, 9.129, 23.357], [-4.187, 4.959, 23.34], [-1.406, 3.582, 23.36], [-6.95, 6.353, 23.355]]}}, {"contact_face": "(10-10)", "contact_strains_percent": [6.7, -0.5], "area_angstrom2": 103.5, "formula": "As56B100Ga24In24Ti60", "electron_barrier_eV": -0.03, "hole_barrier_eV": 0.55, "interface_energy_J_per_m2": 2.0, "rough_electron_barriers_at_the_semiconductors_upper_and_lower_faces_from_the_field_in_its_middle_eV": [-0.19, 0.12], "k_mesh": [4, 2, 1], "largest_force_eV_per_angstrom": 0.102, "relaxation_settled": true, "thickest_mixed_layer_angstrom": 0.0, "contact_atoms": 160, "contact_atoms_over_3.6_angstrom_from_the_semiconductors": 102, "structure_from_the_learned_potential": {"lattice_angstrom": [[4.154, 8.308, 0.0], [-8.308, 8.308, 0.0], [-2.211, -1.194, 39.607]], "species": ["Ti", "Ti", "Ti", "Ti", "Ti", "Ti", "Ti", "Ti", "Ti", "Ti", "B", "B", "B", "B", "B", "B", "B", "B", "B", "B", "B", "B", "B", "B", "B", "B", "B", "B", "B", "B", "Ti", "Ti", "Ti", "Ti", "Ti", "Ti", "Ti", "Ti", "Ti", "Ti", "As", "As", "As", "As", "As", "As", "In", "In", "In", "In", "In", "In", "As", "As", "As", "As", "As", "As", "Ga", "Ga", "Ga", "Ga", "Ga", "Ga", "As", "As", "As", "As", "As", "As", "In", "In", "In", "In", "In", "In", "As", "As", "As", "As", "As", "As", "Ga", "Ga", "Ga", "Ga", "Ga", "Ga", "As", "As", "As", "As", "As", "As", "In", "In", "In", "In", "In", "In", "As", "As", "As", "As", "As", "As", "Ga", "Ga", "Ga", "Ga", "Ga", "Ga", "As", "As", "As", "As", "As", "As", "In", "In", "In", "In", "In", "In", "As", "As", "As", "As", "As", "As", "Ga", "Ga", "Ga", "Ga", "Ga", "Ga", "As", "As", "As", "As", "As", "As", "As", "As", "Ti", "Ti", "Ti", "Ti", "Ti", "Ti", "Ti", "Ti", "Ti", "Ti", "B", "B", "B", "B", "B", "B", "B", "B", "B", "B", "B", "B", "B", "B", "B", "B", "B", "B", "B", "B", "Ti", "Ti", "Ti", "Ti", "Ti", "Ti", "Ti", "Ti", "Ti", "Ti", "B", "B", "B", "B", "B", "B", "B", "B", "B", "B", "B", "B", "B", "B", "B", "B", "B", "B", "B", "B", "Ti", "Ti", "Ti", "Ti", "Ti", "Ti", "Ti", "Ti", "Ti", "Ti", "B", "B", "B", "B", "B", "B", "B", "B", "B", "B", "B", "B", "B", "B", "B", "B", "B", "B", "B", "B", "Ti", "Ti", "Ti", "Ti", "Ti", "Ti", "Ti", "Ti", "Ti", "Ti", "B", "B", "B", "B", "B", "B", "B", "B", "B", "B", "B", "B", "B", "B", "B", "B", "B", "B", "B", "B"], "cartesian_positions_angstrom": [[-7.026, 7.779, -15.812], [-2.035, 12.754, -15.807], [-4.119, 8.619, -15.798], [2.544, 6.942, -15.791], [1.694, 10.267, -15.785], [-1.208, 9.439, -15.785], [-4.923, 11.925, -15.787], [0.448, 2.797, -15.776], [-3.298, 5.28, -15.779], [-0.367, 6.111, -15.764], [-5.166, 6.522, -14.946], [-3.885, 13.982, -14.934], [-0.601, 0.72, -14.919], [-5.972, 9.885, -14.921], [-0.175, 11.519, -14.916], [0.679, 8.179, -14.908], [-3.073, 10.686, -14.917], [-2.247, 7.36, -14.896], [1.501, 4.847, -14.893], [-1.42, 4.04, -14.879], [-7.443, 9.461, -14.09], [-3.716, 6.952, -14.084], [-5.339, 13.564, -14.082], [-2.459, 14.433, -14.09], [-1.613, 11.094, -14.075], [-0.791, 7.771, -14.054], [-2.881, 3.629, -14.048], [0.042, 4.442, -14.035], [2.121, 8.601, -14.035], [-4.519, 10.28, -14.02], [-5.596, 8.193, -13.367], [-4.32, 15.634, -13.339], [0.255, 9.85, -13.305], [-2.674, 9.069, -13.27], [-4.815, 4.894, -13.267], [1.116, 6.505, -13.24], [-1.017, 2.359, -13.231], [-3.369, 12.336, -13.235], [-6.363, 11.488, -13.197], [-1.864, 5.722, -13.17], [-7.474, 9.236, -11.967], [-5.176, 13.56, -11.948], [-3.892, 7.077, -11.947], [0.047, 4.425, -11.918], [-0.689, 7.9, -11.922], [-3.056, 3.56, -11.89], [-2.215, 10.51, -10.632], [-2.05, 13.813, -10.563], [-6.18, 10.929, -10.215], [-2.026, 5.922, -10.091], [2.064, 9.874, -10.059], [2.136, 7.004, -10.024], [-3.972, 14.561, -8.747], [-0.179, 10.392, -8.754], [-4.262, 6.129, -8.695], [-4.093, 10.4, -8.7], [0.037, 2.174, -8.626], [0.07, 6.225, -8.568], [-0.03, 12.414, -7.292], [-4.184, 8.283, -7.347], [-4.127, 12.483, -7.324], [0.097, 0.031, -7.313], [0.009, 4.16, -7.186], [-0.075, 8.36, -7.286], [-2.084, 12.458, -5.913], [-6.199, 8.31, -5.913], [2.122, 4.158, -5.915], [2.088, 8.316, -5.978], [-2.108, 4.151, -5.913], [-2.124, 8.303, -5.929], [-2.077, 10.385, -4.323], [-2.077, 14.54, -4.323], [-6.231, 10.385, -4.323], [2.077, 6.231, -4.323], [2.077, 10.385, -4.323], [-2.077, 6.231, -4.323], [0.0, 10.385, -2.726], [-4.154, 6.231, -2.726], [-4.154, 10.385, -2.726], [-4.154, 14.54, -2.726], [0.0, 2.077, -2.726], [0.0, 6.231, -2.726], [0.0, 12.462, -1.363], [-4.154, 8.308, -1.363], [-4.154, 12.462, -1.363], [0.0, 0.0, -1.363], [0.0, 4.154, -1.363], [0.0, 8.308, -1.363], [-2.077, 12.462, 0.0], [-6.231, 8.308, 0.0], [2.077, 4.154, 0.0], [2.077, 8.308, 0.0], [-2.077, 4.154, 0.0], [-2.077, 8.308, 0.0], [-2.077, 10.385, 1.597], [-2.077, 14.54, 1.597], [-6.231, 10.385, 1.597], [2.077, 6.231, 1.597], [2.077, 10.385, 1.597], [-2.077, 6.231, 1.597], [0.0, 10.385, 3.195], [-4.154, 6.231, 3.195], [-4.154, 10.385, 3.195], [-4.154, 14.54, 3.195], [0.0, 2.077, 3.195], [0.0, 6.231, 3.195], [0.0, 12.462, 4.557], [-4.154, 8.308, 4.557], [-4.154, 12.462, 4.557], [0.0, 0.0, 4.557], [0.0, 4.154, 4.557], [0.0, 8.308, 4.557], [-2.051, 12.51, 5.956], [-6.217, 8.255, 5.92], [2.078, 4.107, 5.91], [2.078, 8.368, 5.891], [-2.106, 4.078, 5.991], [-2.096, 8.256, 5.954], [2.106, 6.256, 7.359], [-1.897, 10.385, 7.455], [-6.224, 10.319, 7.486], [-2.243, 6.161, 7.572], [-2.113, 14.566, 7.632], [2.028, 10.311, 7.661], [0.006, 6.124, 8.944], [-4.061, 10.602, 8.971], [-4.277, 14.853, 9.117], [0.09, 1.842, 9.192], [-0.032, 10.408, 9.31], [-4.244, 6.478, 9.392], [0.396, 4.054, 10.105], [-4.304, 12.697, 10.173], [-0.096, 8.15, 10.256], [-3.816, 8.697, 10.473], [-8.106, 8.286, 11.06], [-4.439, 6.082, 11.855], [2.169, 4.468, 11.998], [1.587, 7.905, 12.102], [-1.644, 6.95, 12.106], [-5.563, 9.448, 12.111], [-2.959, 13.681, 12.111], [0.519, 11.137, 12.14], [-2.344, 10.329, 12.132], [-0.839, 3.565, 12.194], [-3.467, 8.264, 13.422], [-4.259, 11.558, 13.44], [3.269, 6.563, 13.46], [-0.496, 9.072, 13.462], [0.347, 5.746, 13.47], [-6.411, 7.453, 13.487], [-2.61, 4.904, 13.514], [2.42, 9.899, 13.537], [-1.285, 12.366, 13.537], [1.125, 2.458, 13.546], [-4.47, 6.191, 14.255], [-1.553, 7.01, 14.264], [-2.382, 10.306, 14.275], [-5.308, 9.486, 14.274], [-3.194, 13.617, 14.274], [1.369, 7.824, 14.281], [0.102, 0.367, 14.307], [0.547, 11.138, 14.312], [2.195, 4.504, 14.324], [-0.717, 3.705, 14.334], [-3.019, 6.599, 15.108], [-4.656, 13.213, 15.116], [-0.092, 7.409, 15.114], [-3.844, 9.902, 15.114], [-1.751, 14.066, 15.122], [2.821, 8.229, 15.14], [-0.919, 10.711, 15.143], [0.743, 4.113, 15.151], [-6.758, 9.075, 15.15], [-2.169, 3.258, 15.163], [-1.969, 8.655, 15.994], [1.788, 6.168, 16.002], [-2.79, 11.978, 16.002], [-1.138, 5.351, 16.008], [-4.887, 7.828, 16.005], [-5.708, 11.156, 16.011], [-3.626, 15.301, 16.013], [0.954, 9.484, 16.017], [-4.04, 4.512, 16.017], [-0.301, 2.019, 16.038], [-2.17, 3.264, 16.904], [2.812, 8.236, 16.896], [-4.656, 13.226, 16.882], [-1.755, 14.063, 16.883], [-0.925, 10.724, 16.89], [-0.094, 7.414, 16.877], [0.735, 4.102, 16.901], [-6.741, 9.072, 16.898], [-3.836, 9.898, 16.875], [-3.008, 6.594, 16.877], [0.527, 11.149, 17.754], [1.357, 7.825, 17.748], [2.194, 4.51, 17.747], [-3.207, 13.642, 17.744], [-2.381, 10.313, 17.743], [-1.551, 7.003, 17.742], [-0.719, 3.684, 17.759], [0.112, 0.347, 17.751], [-5.285, 9.487, 17.746], [-4.458, 6.174, 17.745], [-0.508, 9.073, 18.608], [0.321, 5.757, 18.61], [1.153, 2.432, 18.607], [-4.246, 11.566, 18.6], [-3.418, 8.244, 18.607], [-2.59, 4.926, 18.607], [2.399, 9.907, 18.61], [3.232, 6.582, 18.607], [-6.326, 7.412, 18.61], [-1.338, 12.398, 18.603], [0.528, 11.152, 19.488], [1.358, 7.828, 19.485], [2.192, 4.506, 19.481], [-3.207, 13.642, 19.48], [-2.379, 10.316, 19.48], [-1.55, 6.998, 19.482], [-0.72, 3.678, 19.49], [0.112, 0.351, 19.484], [-5.285, 9.487, 19.481], [-4.455, 6.166, 19.482], [-0.925, 10.736, 20.348], [-0.096, 7.414, 20.348], [0.736, 4.09, 20.348], [-4.662, 13.226, 20.34], [-3.832, 9.902, 20.343], [-3.002, 6.579, 20.35], [-2.174, 3.261, 20.356], [2.811, 8.248, 20.347], [-6.741, 9.076, 20.343], [-1.753, 14.057, 20.345], [-1.963, 8.658, 21.224], [-1.129, 5.336, 21.227], [-0.304, 2.017, 21.215], [-5.698, 11.15, 21.211], [-4.871, 7.826, 21.224], [-4.039, 4.505, 21.223], [0.941, 9.495, 21.223], [1.778, 6.169, 21.224], [-3.626, 15.309, 21.222], [-2.793, 11.98, 21.214], [-0.924, 10.74, 22.086], [-0.096, 7.413, 22.083], [0.737, 4.08, 22.083], [-4.662, 13.222, 22.07], [-3.831, 9.902, 22.079], [-3.001, 6.574, 22.089], [-2.174, 3.259, 22.095], [2.81, 8.256, 22.082], [-6.742, 9.082, 22.076], [-1.751, 14.054, 22.081], [-2.378, 10.324, 22.939], [-1.547, 6.989, 22.946], [-0.714, 3.663, 22.957], [2.195, 4.491, 22.927], [-5.287, 9.492, 22.931], [-4.454, 6.157, 22.956], [0.523, 11.158, 22.965], [1.355, 7.84, 22.938], [0.112, 0.372, 22.937], [-3.208, 13.636, 22.921]]}, "structure_relaxed_in_r2scan": {"lattice_angstrom": [[4.154, 8.308, 0.0], [-8.308, 8.308, 0.0], [-2.21, -1.19, 39.6]], "species": ["Ti", "Ti", "Ti", "Ti", "Ti", "Ti", "Ti", "Ti", "Ti", "Ti", "B", "B", "B", "B", "B", "B", "B", "B", "B", "B", "B", "B", "B", "B", "B", "B", "B", "B", "B", "B", "Ti", "Ti", "Ti", "Ti", "Ti", "Ti", "Ti", "Ti", "Ti", "Ti", "As", "As", "As", "As", "As", "As", "In", "In", "In", "In", "In", "In", "As", "As", "As", "As", "As", "As", "Ga", "Ga", "Ga", "Ga", "Ga", "Ga", "As", "As", "As", "As", "As", "As", "In", "In", "In", "In", "In", "In", "As", "As", "As", "As", "As", "As", "Ga", "Ga", "Ga", "Ga", "Ga", "Ga", "As", "As", "As", "As", "As", "As", "In", "In", "In", "In", "In", "In", "As", "As", "As", "As", "As", "As", "Ga", "Ga", "Ga", "Ga", "Ga", "Ga", "As", "As", "As", "As", "As", "As", "In", "In", "In", "In", "In", "In", "As", "As", "As", "As", "As", "As", "Ga", "Ga", "Ga", "Ga", "Ga", "Ga", "As", "As", "As", "As", "As", "As", "As", "As", "Ti", "Ti", "Ti", "Ti", "Ti", "Ti", "Ti", "Ti", "Ti", "Ti", "B", "B", "B", "B", "B", "B", "B", "B", "B", "B", "B", "B", "B", "B", "B", "B", "B", "B", "B", "B", "Ti", "Ti", "Ti", "Ti", "Ti", "Ti", "Ti", "Ti", "Ti", "Ti", "B", "B", "B", "B", "B", "B", "B", "B", "B", "B", "B", "B", "B", "B", "B", "B", "B", "B", "B", "B", "Ti", "Ti", "Ti", "Ti", "Ti", "Ti", "Ti", "Ti", "Ti", "Ti", "B", "B", "B", "B", "B", "B", "B", "B", "B", "B", "B", "B", "B", "B", "B", "B", "B", "B", "B", "B", "Ti", "Ti", "Ti", "Ti", "Ti", "Ti", "Ti", "Ti", "Ti", "Ti", "B", "B", "B", "B", "B", "B", "B", "B", "B", "B", "B", "B", "B", "B", "B", "B", "B", "B", "B", "B"], "cartesian_positions_angstrom": [[-7.03, 7.788, -15.821], [-2.037, 12.75, -15.81], [-4.123, 8.622, -15.791], [2.526, 6.94, -15.802], [1.703, 10.271, -15.792], [-1.212, 9.443, -15.791], [-4.929, 11.916, -15.783], [0.456, 2.791, -15.772], [-3.295, 5.288, -15.774], [-0.381, 6.116, -15.754], [-5.17, 6.533, -14.937], [-3.894, 13.992, -14.93], [-0.597, 0.711, -14.931], [-5.975, 9.872, -14.92], [-0.174, 11.513, -14.917], [0.665, 8.192, -14.912], [-3.074, 10.685, -14.903], [-2.256, 7.374, -14.883], [1.503, 4.851, -14.897], [-1.421, 4.044, -14.88], [-7.444, 9.457, -14.096], [-3.722, 6.948, -14.071], [-5.342, 13.578, -14.08], [-2.461, 14.433, -14.078], [-1.615, 11.103, -14.063], [-0.795, 7.779, -14.048], [-2.881, 3.626, -14.047], [0.043, 4.45, -14.038], [2.118, 8.6, -14.039], [-4.526, 10.267, -14.029], [-5.612, 8.192, -13.356], [-4.318, 15.654, -13.352], [0.24, 9.857, -13.31], [-2.684, 9.092, -13.232], [-4.811, 4.881, -13.269], [1.107, 6.514, -13.256], [-1.004, 2.359, -13.257], [-3.391, 12.334, -13.222], [-6.352, 11.477, -13.171], [-1.868, 5.719, -13.119], [-7.512, 9.246, -11.979], [-5.168, 13.648, -11.959], [-3.906, 7.06, -11.96], [0.064, 4.408, -11.918], [-0.653, 7.89, -11.929], [-3.059, 3.511, -11.895], [-2.247, 10.54, -10.664], [-2.04, 13.782, -10.534], [-6.132, 10.939, -10.231], [-2.006, 5.88, -10.123], [2.067, 9.831, -10.024], [2.125, 7.007, -9.973], [-3.974, 14.547, -8.719], [-0.192, 10.397, -8.757], [-4.238, 6.143, -8.686], [-4.084, 10.397, -8.661], [0.069, 2.162, -8.628], [0.057, 6.214, -8.536], [-0.024, 12.414, -7.299], [-4.182, 8.28, -7.344], [-4.128, 12.481, -7.308], [0.095, 0.023, -7.31], [0.015, 4.148, -7.186], [-0.081, 8.362, -7.283], [-2.077, 12.459, -5.904], [-6.2, 8.31, -5.905], [2.122, 4.157, -5.901], [2.087, 8.319, -5.974], [-2.106, 4.149, -5.91], [-2.13, 8.304, -5.919], [-2.077, 10.385, -4.323], [-2.077, 14.54, -4.323], [-6.231, 10.385, -4.323], [2.077, 6.231, -4.323], [2.077, 10.385, -4.323], [-2.077, 6.231, -4.323], [0.0, 10.385, -2.726], [-4.154, 6.231, -2.726], [-4.154, 10.385, -2.726], [-4.154, 14.54, -2.726], [0.0, 2.077, -2.726], [0.0, 6.231, -2.726], [0.0, 12.462, -1.363], [-4.154, 8.308, -1.363], [-4.154, 12.462, -1.363], [0.0, 0.0, -1.363], [0.0, 4.154, -1.363], [0.0, 8.308, -1.363], [-2.077, 12.462, 0.0], [-6.231, 8.308, 0.0], [2.077, 4.154, 0.0], [2.077, 8.308, 0.0], [-2.077, 4.154, 0.0], [-2.077, 8.308, 0.0], [-2.077, 10.385, 1.597], [-2.077, 14.54, 1.597], [-6.231, 10.385, 1.597], [2.077, 6.231, 1.597], [2.077, 10.385, 1.597], [-2.077, 6.231, 1.597], [0.0, 10.385, 3.195], [-4.154, 6.231, 3.195], [-4.154, 10.385, 3.195], [-4.154, 14.54, 3.195], [0.0, 2.077, 3.195], [0.0, 6.231, 3.195], [0.0, 12.462, 4.557], [-4.154, 8.308, 4.557], [-4.154, 12.462, 4.557], [0.0, 0.0, 4.557], [0.0, 4.154, 4.557], [0.0, 8.308, 4.557], [-2.058, 12.506, 5.933], [-6.217, 8.249, 5.913], [2.072, 4.093, 5.903], [2.078, 8.367, 5.885], [-2.096, 4.081, 5.978], [-2.098, 8.239, 5.929], [2.066, 6.245, 7.353], [-1.914, 10.367, 7.422], [-6.219, 10.306, 7.503], [-2.241, 6.159, 7.58], [-2.084, 14.551, 7.632], [2.041, 10.313, 7.662], [-0.003, 6.117, 8.963], [-4.045, 10.556, 8.97], [-4.278, 14.796, 9.062], [0.089, 1.814, 9.212], [-0.05, 10.411, 9.244], [-4.235, 6.436, 9.381], [0.45, 4.039, 10.153], [-4.294, 12.652, 10.184], [-0.102, 8.189, 10.257], [-3.813, 8.624, 10.494], [-8.025, 8.164, 11.028], [-4.491, 6.088, 11.926], [2.213, 4.492, 12.001], [1.562, 7.926, 12.115], [-1.652, 6.93, 12.107], [-5.532, 9.526, 12.128], [-2.925, 13.692, 12.121], [0.503, 11.164, 12.151], [-2.328, 10.348, 12.127], [-0.842, 3.529, 12.202], [-3.472, 8.282, 13.392], [-4.226, 11.583, 13.439], [3.266, 6.578, 13.45], [-0.509, 9.07, 13.476], [0.336, 5.751, 13.459], [-6.416, 7.502, 13.461], [-2.611, 4.907, 13.541], [2.412, 9.89, 13.57], [-1.294, 12.37, 13.58], [1.129, 2.48, 13.546], [-4.471, 6.192, 14.248], [-1.562, 7.01, 14.27], [-2.375, 10.325, 14.278], [-5.303, 9.514, 14.278], [-3.185, 13.652, 14.281], [1.368, 7.828, 14.289], [0.101, 0.397, 14.292], [0.545, 11.138, 14.31], [2.198, 4.518, 14.322], [-0.726, 3.716, 14.336], [-3.025, 6.608, 15.108], [-4.65, 13.232, 15.115], [-0.096, 7.399, 15.115], [-3.838, 9.922, 15.112], [-1.749, 14.089, 15.127], [2.826, 8.221, 15.141], [-0.919, 10.715, 15.156], [0.738, 4.133, 15.147], [-6.754, 9.107, 15.146], [-2.171, 3.267, 15.175], [-1.972, 8.652, 15.988], [1.788, 6.175, 16.011], [-2.79, 11.998, 16.009], [-1.14, 5.363, 16.016], [-4.88, 7.859, 15.998], [-5.697, 11.173, 16.007], [-3.618, 15.314, 16.006], [0.949, 9.471, 16.012], [-4.043, 4.515, 16.035], [-0.306, 2.027, 16.039], [-2.175, 3.264, 16.904], [2.815, 8.237, 16.89], [-4.654, 13.245, 16.878], [-1.753, 14.086, 16.881], [-0.924, 10.73, 16.888], [-0.096, 7.415, 16.872], [0.732, 4.108, 16.895], [-6.739, 9.086, 16.888], [-3.831, 9.911, 16.868], [-3.011, 6.602, 16.872], [0.526, 11.155, 17.757], [1.359, 7.82, 17.747], [2.195, 4.517, 17.744], [-3.207, 13.662, 17.745], [-2.38, 10.324, 17.74], [-1.554, 7.006, 17.74], [-0.72, 3.685, 17.758], [0.114, 0.354, 17.749], [-5.284, 9.5, 17.742], [-4.458, 6.188, 17.745], [-0.51, 9.074, 18.603], [0.318, 5.758, 18.605], [1.149, 2.439, 18.607], [-4.243, 11.579, 18.598], [-3.417, 8.255, 18.598], [-2.594, 4.928, 18.603], [2.394, 9.907, 18.608], [3.232, 6.588, 18.607], [-6.322, 7.426, 18.605], [-1.337, 12.408, 18.604], [0.527, 11.156, 19.487], [1.357, 7.831, 19.48], [2.192, 4.513, 19.479], [-3.206, 13.653, 19.479], [-2.378, 10.324, 19.477], [-1.552, 7.005, 19.478], [-0.721, 3.683, 19.487], [0.114, 0.356, 19.48], [-5.284, 9.498, 19.477], [-4.456, 6.18, 19.479], [-0.924, 10.744, 20.345], [-0.097, 7.415, 20.34], [0.735, 4.092, 20.343], [-4.662, 13.234, 20.336], [-3.83, 9.911, 20.338], [-3.005, 6.586, 20.346], [-2.174, 3.264, 20.354], [2.812, 8.251, 20.34], [-6.74, 9.083, 20.339], [-1.752, 14.069, 20.344], [-1.963, 8.663, 21.215], [-1.135, 5.339, 21.221], [-0.304, 2.017, 21.224], [-5.699, 11.155, 21.212], [-4.87, 7.839, 21.22], [-4.041, 4.51, 21.228], [0.94, 9.494, 21.219], [1.775, 6.172, 21.214], [-3.627, 15.312, 21.216], [-2.792, 11.99, 21.212], [-0.922, 10.744, 22.081], [-0.098, 7.417, 22.074], [0.733, 4.088, 22.076], [-4.664, 13.228, 22.067], [-3.83, 9.911, 22.072], [-3.007, 6.588, 22.083], [-2.173, 3.264, 22.093], [2.812, 8.256, 22.069], [-6.74, 9.086, 22.072], [-1.751, 14.066, 22.08], [-2.375, 10.329, 22.935], [-1.551, 6.996, 22.941], [-0.716, 3.67, 22.956], [2.191, 4.499, 22.926], [-5.286, 9.498, 22.936], [-4.456, 6.172, 22.961], [0.524, 11.163, 22.964], [1.357, 7.839, 22.929], [0.11, 0.368, 22.933], [-3.207, 13.646, 22.925]]}}, {"contact_face": "(10-11)", "contact_strains_percent": [3.0, 0.0], "area_angstrom2": 103.5, "formula": "As47B111Ga21In26Ti56", "electron_barrier_eV": -0.11, "hole_barrier_eV": 0.63, "interface_energy_J_per_m2": 2.62, "rough_electron_barriers_at_the_semiconductors_upper_and_lower_faces_from_the_field_in_its_middle_eV": [0.09, -0.31], "depth_of_the_deepest_atom_whose_bonding_differs_from_the_bulks_angstrom": 4.6, "k_mesh": [4, 2, 1], "largest_force_eV_per_angstrom": 0.055, "relaxation_settled": true, "thickest_mixed_layer_angstrom": 0.0, "contact_atoms": 167, "contact_atoms_over_3.6_angstrom_from_the_semiconductors": 116, "structure_from_the_learned_potential": {"lattice_angstrom": [[8.308, 0.0, 0.0], [0.0, 12.462, 0.0], [1.452, 5.746, 37.498]], "species": ["B", "B", "B", "B", "B", "B", "B", "B", "Ti", "Ti", "Ti", "Ti", "Ti", "Ti", "Ti", "Ti", "B", "B", "B", "B", "B", "B", "B", "B", "B", "B", "B", "B", "B", "B", "B", "B", "Ti", "Ti", "Ti", "Ti", "Ti", "Ti", "Ti", "Ti", "B", "B", "B", "B", "B", "B", "B", "As", "As", "As", "As", "As", "In", "In", "In", "In", "In", "In", "As", "As", "As", "As", "As", "As", "In", "Ga", "Ga", "Ga", "Ga", "Ga", "Ga", "As", "As", "As", "As", "As", "As", "In", "In", "In", "In", "In", "In", "As", "As", "As", "As", "As", "As", "Ga", "Ga", "Ga", "Ga", "Ga", "Ga", "As", "As", "As", "As", "As", "As", "In", "In", "In", "In", "In", "In", "As", "As", "As", "As", "As", "As", "Ga", "Ga", "Ga", "Ga", "Ga", "Ga", "As", "As", "As", "As", "As", "As", "In", "In", "In", "In", "In", "In", "In", "Ga", "As", "As", "As", "As", "As", "As", "Ga", "Ga", "B", "B", "B", "B", "B", "B", "B", "B", "Ti", "Ti", "Ti", "Ti", "Ti", "Ti", "Ti", "Ti", "B", "B", "B", "B", "B", "B", "B", "B", "B", "B", "B", "B", "B", "B", "B", "B", "Ti", "Ti", "Ti", "Ti", "Ti", "Ti", "Ti", "Ti", "B", "B", "B", "B", "B", "B", "B", "B", "B", "B", "B", "B", "B", "B", "B", "B", "Ti", "Ti", "Ti", "Ti", "Ti", "Ti", "Ti", "Ti", "B", "B", "B", "B", "B", "B", "B", "B", "B", "B", "B", "B", "B", "B", "B", "B", "Ti", "Ti", "Ti", "Ti", "Ti", "Ti", "Ti", "Ti", "B", "B", "B", "B", "B", "B", "B", "B", "B", "B", "B", "B", "B", "B", "B", "B", "Ti", "Ti", "Ti", "Ti", "Ti", "Ti", "Ti", "Ti", "B", "B", "B", "B", "B", "B", "B", "B"], "cartesian_positions_angstrom": [[1.116, 3.299, -15.895], [5.276, 4.862, -15.907], [5.278, 1.746, -15.879], [5.277, 7.973, -15.885], [5.281, 11.093, -15.879], [1.119, 0.188, -15.881], [1.128, 9.533, -15.868], [1.131, 6.416, -15.868], [2.928, 1.741, -15.578], [7.077, 6.412, -15.583], [7.07, 3.308, -15.561], [2.918, 4.86, -15.569], [2.93, 11.089, -15.565], [7.071, 0.193, -15.541], [2.926, 7.978, -15.539], [7.087, 9.531, -15.537], [4.724, 3.306, -15.24], [0.551, 1.741, -15.215], [4.711, 6.413, -15.229], [4.724, 0.19, -15.209], [0.569, 4.858, -15.209], [0.562, 11.09, -15.197], [4.742, 9.532, -15.198], [0.582, 7.978, -15.178], [3.614, 3.314, -13.902], [7.788, 1.762, -13.788], [7.788, 7.878, -13.829], [7.807, 11.18, -13.812], [7.79, 4.851, -13.815], [3.624, 0.183, -13.802], [3.651, 6.403, -13.785], [3.681, 9.536, -13.771], [5.437, 7.898, -13.582], [1.278, 3.265, -13.586], [5.441, 4.872, -13.605], [5.394, 11.146, -13.57], [1.321, 0.181, -13.563], [1.329, 9.55, -13.554], [5.406, 1.77, -13.514], [1.28, 6.402, -13.51], [3.07, 1.74, -13.287], [7.256, 3.309, -13.191], [7.238, 6.382, -13.243], [3.109, 4.845, -13.213], [3.093, 11.089, -13.224], [7.279, 0.219, -13.152], [3.165, 7.967, -13.171], [7.237, 9.526, -12.628], [1.98, 8.124, -11.544], [1.908, 4.564, -11.537], [6.065, 0.187, -11.457], [6.193, 3.65, -11.45], [0.707, 1.118, -11.057], [3.654, 2.548, -11.183], [6.232, 6.417, -10.895], [2.18, 10.813, -10.86], [6.336, 10.376, -10.065], [2.068, 6.343, -9.634], [4.02, 10.352, -8.863], [0.257, 10.399, -8.765], [4.434, 6.239, -8.711], [8.002, 6.298, -8.721], [0.447, 2.054, -8.547], [3.867, 2.049, -8.55], [6.322, 2.005, -9.298], [0.072, -0.085, -7.258], [8.294, 4.265, -7.296], [8.278, 8.353, -7.314], [4.131, 12.327, -7.307], [4.153, 4.211, -7.274], [4.148, 8.307, -7.34], [6.244, -0.011, -5.964], [6.229, 4.132, -5.927], [6.209, 8.352, -5.942], [2.113, 12.429, -5.888], [2.066, 4.192, -5.934], [2.069, 8.296, -5.962], [6.231, 10.385, -4.323], [6.231, 2.077, -4.323], [6.231, 6.231, -4.323], [2.077, 10.385, -4.323], [2.077, 2.077, -4.323], [2.077, 6.231, -4.323], [0.0, 10.385, -2.726], [8.308, 2.077, -2.726], [8.308, 6.231, -2.726], [4.154, 10.385, -2.726], [4.154, 2.077, -2.726], [4.154, 6.231, -2.726], [0.0, 0.0, -1.363], [8.308, 4.154, -1.363], [8.308, 8.308, -1.363], [4.154, 12.462, -1.363], [4.154, 4.154, -1.363], [4.154, 8.308, -1.363], [6.231, 0.0, 0.0], [6.231, 4.154, 0.0], [6.231, 8.308, 0.0], [2.077, 12.462, 0.0], [2.077, 4.154, 0.0], [2.077, 8.308, 0.0], [6.231, 10.385, 1.597], [6.231, 2.077, 1.597], [6.231, 6.231, 1.597], [2.077, 10.385, 1.597], [2.077, 2.077, 1.597], [2.077, 6.231, 1.597], [0.0, 10.385, 3.195], [8.308, 2.077, 3.195], [8.308, 6.231, 3.195], [4.154, 10.385, 3.195], [4.154, 2.077, 3.195], [4.154, 6.231, 3.195], [0.0, 0.0, 4.557], [8.308, 4.154, 4.557], [8.308, 8.308, 4.557], [4.154, 12.462, 4.557], [4.154, 4.154, 4.557], [4.154, 8.308, 4.557], [6.252, -0.033, 6.012], [6.214, 4.15, 5.951], [6.207, 8.415, 5.945], [2.079, 12.265, 5.882], [2.094, 4.224, 5.909], [2.051, 8.42, 5.985], [2.238, 2.002, 7.16], [1.383, 6.329, 7.356], [6.728, 6.289, 7.367], [6.061, 2.094, 7.578], [1.763, 10.392, 7.859], [6.127, 10.401, 7.837], [4.046, 1.268, 9.418], [1.198, 1.396, 9.479], [3.822, 10.704, 9.651], [7.814, 8.919, 9.665], [3.58, 7.553, 9.679], [7.878, 11.974, 9.679], [7.737, 3.1, 9.705], [3.743, 4.318, 9.764], [1.311, 5.366, 9.81], [6.076, 6.936, 9.822], [6.672, 12.167, 11.434], [2.466, 1.267, 11.439], [6.668, 9.053, 11.456], [2.52, 10.607, 11.466], [6.66, 2.834, 11.475], [2.507, 4.344, 11.474], [2.539, 7.487, 11.473], [6.689, 5.916, 11.575], [0.168, 10.578, 11.78], [4.324, 9.056, 11.781], [0.168, 7.449, 11.797], [4.349, 5.922, 11.822], [0.141, 1.278, 11.822], [4.306, 12.163, 11.824], [4.308, 2.832, 11.866], [0.135, 4.387, 11.909], [6.104, 1.262, 12.02], [1.974, 9.05, 12.044], [6.121, 10.612, 12.045], [1.976, 12.149, 12.063], [6.12, 4.374, 12.112], [1.985, 5.934, 12.109], [1.961, 2.817, 12.114], [6.148, 7.494, 12.154], [0.878, 12.153, 13.458], [0.887, 9.045, 13.459], [5.035, 1.257, 13.467], [5.042, 10.608, 13.461], [0.886, 5.936, 13.496], [5.025, 4.374, 13.5], [0.876, 2.814, 13.498], [5.022, 7.501, 13.488], [6.837, 12.162, 13.81], [2.669, 1.254, 13.816], [2.685, 7.499, 13.822], [2.674, 4.372, 13.835], [6.837, 9.051, 13.82], [6.832, 2.818, 13.836], [2.684, 10.608, 13.826], [6.822, 5.941, 13.858], [0.322, 10.602, 14.135], [0.328, 7.496, 14.148], [0.32, 1.251, 14.151], [4.476, 9.057, 14.143], [4.482, 12.162, 14.144], [4.474, 5.936, 14.164], [4.477, 2.813, 14.166], [0.325, 4.375, 14.185], [7.53, 4.374, 15.537], [3.374, 2.813, 15.526], [7.534, 7.496, 15.521], [3.376, 5.934, 15.524], [7.533, 10.606, 15.508], [3.378, 9.052, 15.513], [7.531, 1.255, 15.516], [3.379, 12.165, 15.512], [5.179, 7.494, 15.855], [1.026, 5.935, 15.86], [5.182, 10.608, 15.844], [1.027, 9.051, 15.844], [5.18, 1.259, 15.849], [1.026, 12.163, 15.845], [5.177, 4.374, 15.863], [1.024, 2.814, 15.862], [6.983, 5.936, 16.204], [2.828, 4.374, 16.201], [6.983, 9.05, 16.188], [2.827, 7.492, 16.191], [6.982, 12.162, 16.185], [2.828, 10.608, 16.187], [6.982, 2.814, 16.2], [2.827, 1.258, 16.192], [5.878, 5.934, 17.552], [1.724, 4.374, 17.553], [5.878, 9.051, 17.542], [1.724, 7.492, 17.545], [5.878, 12.164, 17.541], [1.724, 10.607, 17.541], [5.878, 2.815, 17.552], [1.725, 1.258, 17.548], [3.527, 9.051, 17.878], [7.682, 7.492, 17.884], [3.528, 12.166, 17.88], [7.682, 10.608, 17.875], [3.528, 2.816, 17.889], [7.682, 1.26, 17.884], [3.527, 5.934, 17.886], [7.682, 4.375, 17.893], [5.329, 7.491, 18.22], [1.176, 5.932, 18.226], [5.328, 10.608, 18.215], [1.175, 9.049, 18.217], [5.329, 1.259, 18.222], [1.176, 12.165, 18.217], [5.33, 4.373, 18.227], [1.177, 2.816, 18.228], [4.223, 7.491, 19.569], [0.072, 5.933, 19.58], [4.223, 10.607, 19.569], [0.071, 9.048, 19.57], [4.226, 1.258, 19.58], [0.072, 12.165, 19.567], [4.225, 4.373, 19.578], [0.076, 2.817, 19.586], [1.875, 10.609, 19.91], [6.03, 9.048, 19.902], [1.877, 1.261, 19.925], [6.028, 12.166, 19.907], [1.874, 4.373, 19.925], [6.033, 2.818, 19.922], [1.872, 7.49, 19.912], [6.031, 5.932, 19.917], [3.673, 9.049, 20.24], [7.831, 7.49, 20.251], [3.676, 12.166, 20.252], [7.831, 10.605, 20.235], [3.678, 2.814, 20.256], [7.834, 1.261, 20.25], [3.673, 5.932, 20.247], [7.836, 4.375, 20.258]]}, "structure_relaxed_in_r2scan": {"lattice_angstrom": [[8.308, 0.0, 0.0], [0.0, 12.462, 0.0], [1.462, 5.753, 37.483]], "species": ["B", "B", "B", "B", "B", "B", "B", "B", "Ti", "Ti", "Ti", "Ti", "Ti", "Ti", "Ti", "Ti", "B", "B", "B", "B", "B", "B", "B", "B", "B", "B", "B", "B", "B", "B", "B", "B", "Ti", "Ti", "Ti", "Ti", "Ti", "Ti", "Ti", "Ti", "B", "B", "B", "B", "B", "B", "B", "As", "As", "As", "As", "As", "In", "In", "In", "In", "In", "In", "As", "As", "As", "As", "As", "As", "In", "Ga", "Ga", "Ga", "Ga", "Ga", "Ga", "As", "As", "As", "As", "As", "As", "In", "In", "In", "In", "In", "In", "As", "As", "As", "As", "As", "As", "Ga", "Ga", "Ga", "Ga", "Ga", "Ga", "As", "As", "As", "As", "As", "As", "In", "In", "In", "In", "In", "In", "As", "As", "As", "As", "As", "As", "Ga", "Ga", "Ga", "Ga", "Ga", "Ga", "As", "As", "As", "As", "As", "As", "In", "In", "In", "In", "In", "In", "In", "Ga", "As", "As", "As", "As", "As", "As", "Ga", "Ga", "B", "B", "B", "B", "B", "B", "B", "B", "Ti", "Ti", "Ti", "Ti", "Ti", "Ti", "Ti", "Ti", "B", "B", "B", "B", "B", "B", "B", "B", "B", "B", "B", "B", "B", "B", "B", "B", "Ti", "Ti", "Ti", "Ti", "Ti", "Ti", "Ti", "Ti", "B", "B", "B", "B", "B", "B", "B", "B", "B", "B", "B", "B", "B", "B", "B", "B", "Ti", "Ti", "Ti", "Ti", "Ti", "Ti", "Ti", "Ti", "B", "B", "B", "B", "B", "B", "B", "B", "B", "B", "B", "B", "B", "B", "B", "B", "Ti", "Ti", "Ti", "Ti", "Ti", "Ti", "Ti", "Ti", "B", "B", "B", "B", "B", "B", "B", "B", "B", "B", "B", "B", "B", "B", "B", "B", "Ti", "Ti", "Ti", "Ti", "Ti", "Ti", "Ti", "Ti", "B", "B", "B", "B", "B", "B", "B", "B"], "cartesian_positions_angstrom": [[1.099, 3.302, -15.894], [5.257, 4.869, -15.899], [5.264, 1.752, -15.872], [5.259, 7.977, -15.878], [5.262, 11.096, -15.882], [1.104, 0.195, -15.883], [1.114, 9.541, -15.861], [1.114, 6.422, -15.866], [2.904, 1.748, -15.569], [7.051, 6.421, -15.584], [7.052, 3.315, -15.557], [2.895, 4.859, -15.556], [2.914, 11.107, -15.562], [7.053, 0.195, -15.533], [2.906, 7.981, -15.53], [7.063, 9.538, -15.542], [4.701, 3.315, -15.23], [0.538, 1.744, -15.211], [4.691, 6.424, -15.224], [4.703, 0.195, -15.209], [0.55, 4.86, -15.203], [0.539, 11.102, -15.203], [4.715, 9.535, -15.208], [0.562, 7.984, -15.178], [3.589, 3.314, -13.894], [7.765, 1.769, -13.783], [7.77, 7.871, -13.835], [7.799, 11.199, -13.812], [7.772, 4.859, -13.816], [3.597, 0.19, -13.816], [3.629, 6.404, -13.777], [3.65, 9.544, -13.793], [5.404, 7.907, -13.57], [1.251, 3.278, -13.61], [5.415, 4.883, -13.607], [5.361, 11.141, -13.593], [1.296, 0.187, -13.569], [1.307, 9.556, -13.566], [5.384, 1.769, -13.535], [1.253, 6.404, -13.528], [3.063, 1.744, -13.261], [7.236, 3.322, -13.2], [7.218, 6.383, -13.272], [3.091, 4.843, -13.21], [3.083, 11.09, -13.264], [7.264, 0.225, -13.143], [3.145, 7.976, -13.172], [7.202, 9.534, -12.672], [1.982, 8.161, -11.536], [1.883, 4.535, -11.523], [5.99, 0.15, -11.479], [6.208, 3.676, -11.442], [0.793, 1.271, -11.122], [3.705, 2.603, -11.182], [6.249, 6.492, -10.901], [2.176, 10.891, -10.912], [6.338, 10.357, -10.057], [2.085, 6.343, -9.671], [4.004, 10.366, -8.864], [0.292, 10.374, -8.772], [4.447, 6.229, -8.707], [8.02, 6.288, -8.71], [0.47, 2.059, -8.555], [3.924, 2.051, -8.538], [6.359, 1.928, -9.395], [0.084, -0.09, -7.293], [8.314, 4.252, -7.299], [8.279, 8.341, -7.316], [4.149, 12.338, -7.308], [4.18, 4.202, -7.269], [4.144, 8.302, -7.358], [6.261, -0.016, -5.964], [6.253, 4.138, -5.914], [6.205, 8.352, -5.939], [2.117, 12.429, -5.887], [2.082, 4.186, -5.922], [2.07, 8.295, -5.956], [6.231, 10.385, -4.323], [6.231, 2.077, -4.323], [6.231, 6.231, -4.323], [2.077, 10.385, -4.323], [2.077, 2.077, -4.323], [2.077, 6.231, -4.323], [0.0, 10.385, -2.726], [8.308, 2.077, -2.726], [8.308, 6.231, -2.726], [4.154, 10.385, -2.726], [4.154, 2.077, -2.726], [4.154, 6.231, -2.726], [0.0, 0.0, -1.363], [8.308, 4.154, -1.363], [8.308, 8.308, -1.363], [4.154, 12.462, -1.363], [4.154, 4.154, -1.363], [4.154, 8.308, -1.363], [6.231, 0.0, 0.0], [6.231, 4.154, 0.0], [6.231, 8.308, 0.0], [2.077, 12.462, 0.0], [2.077, 4.154, 0.0], [2.077, 8.308, 0.0], [6.231, 10.385, 1.597], [6.231, 2.077, 1.597], [6.231, 6.231, 1.597], [2.077, 10.385, 1.597], [2.077, 2.077, 1.597], [2.077, 6.231, 1.597], [0.0, 10.385, 3.195], [8.308, 2.077, 3.195], [8.308, 6.231, 3.195], [4.154, 10.385, 3.195], [4.154, 2.077, 3.195], [4.154, 6.231, 3.195], [0.0, 0.0, 4.557], [8.308, 4.154, 4.557], [8.308, 8.308, 4.557], [4.154, 12.462, 4.557], [4.154, 4.154, 4.557], [4.154, 8.308, 4.557], [6.263, -0.083, 6.01], [6.197, 4.09, 5.912], [6.198, 8.428, 5.92], [2.068, 12.267, 5.897], [2.092, 4.205, 5.899], [2.068, 8.316, 5.981], [2.233, 2.01, 7.217], [1.222, 6.231, 7.352], [6.714, 6.255, 7.254], [6.106, 2.045, 7.589], [1.894, 10.297, 7.799], [6.128, 10.348, 7.87], [4.097, 1.293, 9.461], [1.216, 1.457, 9.542], [3.833, 10.774, 9.652], [7.79, 8.92, 9.685], [3.682, 7.624, 9.72], [7.845, 12.008, 9.752], [7.695, 3.131, 9.693], [3.838, 4.294, 9.802], [1.625, 5.787, 9.908], [6.138, 6.683, 9.739], [6.671, 12.191, 11.462], [2.456, 1.282, 11.446], [6.665, 9.076, 11.487], [2.508, 10.63, 11.491], [6.649, 2.849, 11.48], [2.536, 4.367, 11.481], [2.55, 7.517, 11.478], [6.712, 5.94, 11.587], [0.173, 10.591, 11.821], [4.325, 9.096, 11.812], [0.167, 7.49, 11.804], [4.355, 5.947, 11.821], [0.139, 1.289, 11.836], [4.31, 12.182, 11.849], [4.318, 2.842, 11.894], [0.153, 4.418, 11.85], [6.096, 1.282, 12.041], [1.975, 9.079, 12.048], [6.123, 10.631, 12.068], [1.977, 12.167, 12.08], [6.132, 4.388, 12.116], [2.002, 5.953, 12.14], [1.975, 2.841, 12.11], [6.152, 7.522, 12.14], [0.876, 12.172, 13.462], [0.888, 9.064, 13.458], [5.037, 1.276, 13.48], [5.04, 10.626, 13.469], [0.89, 5.952, 13.492], [5.03, 4.392, 13.493], [0.872, 2.839, 13.474], [5.03, 7.516, 13.478], [6.836, 12.175, 13.817], [2.669, 1.276, 13.814], [2.688, 7.516, 13.819], [2.68, 4.389, 13.83], [6.845, 9.071, 13.825], [6.831, 2.843, 13.828], [2.688, 10.631, 13.834], [6.829, 5.957, 13.847], [0.326, 10.62, 14.142], [0.327, 7.51, 14.14], [0.315, 1.274, 14.139], [4.478, 9.073, 14.141], [4.482, 12.181, 14.149], [4.476, 5.952, 14.151], [4.479, 2.831, 14.167], [0.322, 4.395, 14.158], [7.533, 4.39, 15.527], [3.376, 2.832, 15.525], [7.538, 7.51, 15.52], [3.379, 5.949, 15.522], [7.532, 10.623, 15.514], [3.379, 9.064, 15.515], [7.533, 1.272, 15.517], [3.378, 12.18, 15.52], [5.179, 7.508, 15.852], [1.029, 5.949, 15.848], [5.175, 10.621, 15.843], [1.024, 9.065, 15.843], [5.176, 1.274, 15.848], [1.026, 12.18, 15.844], [5.178, 4.391, 15.858], [1.024, 2.829, 15.855], [6.981, 5.951, 16.188], [2.824, 4.39, 16.19], [6.981, 9.064, 16.182], [2.824, 7.506, 16.182], [6.98, 12.179, 16.181], [2.825, 10.623, 16.181], [6.98, 2.831, 16.188], [2.823, 1.274, 16.185], [5.876, 5.948, 17.545], [1.721, 4.389, 17.55], [5.875, 9.064, 17.542], [1.721, 7.505, 17.544], [5.874, 12.178, 17.541], [1.721, 10.62, 17.54], [5.874, 2.83, 17.547], [1.722, 1.274, 17.547], [3.524, 9.065, 17.87], [7.678, 7.505, 17.875], [3.522, 12.178, 17.875], [7.679, 10.619, 17.872], [3.522, 2.828, 17.879], [7.679, 1.273, 17.879], [3.522, 5.946, 17.877], [7.678, 4.39, 17.882], [5.323, 7.506, 18.204], [1.167, 5.946, 18.21], [5.322, 10.62, 18.205], [1.17, 9.062, 18.206], [5.322, 1.273, 18.211], [1.169, 12.178, 18.205], [5.323, 4.388, 18.211], [1.17, 2.83, 18.211], [4.22, 7.504, 19.561], [0.067, 5.946, 19.573], [4.218, 10.619, 19.563], [0.065, 9.061, 19.562], [4.22, 1.272, 19.574], [0.067, 12.178, 19.564], [4.22, 4.388, 19.572], [0.069, 2.83, 19.573], [1.867, 10.62, 19.902], [6.02, 9.06, 19.894], [1.866, 1.273, 19.911], [6.019, 12.179, 19.898], [1.864, 4.388, 19.911], [6.023, 2.829, 19.908], [1.861, 7.503, 19.907], [6.02, 5.948, 19.9], [3.666, 9.061, 20.226], [7.823, 7.503, 20.236], [3.668, 12.177, 20.238], [7.82, 10.616, 20.221], [3.665, 2.827, 20.239], [7.825, 1.274, 20.235], [3.664, 5.948, 20.227], [7.826, 4.389, 20.242]]}}], "notes_on_the_results": {"notes": ["in cells 1 and 2 the two interfaces together are rich in the semiconductor's anions, as the search could choose among a face's endings and add atoms; a real contact with fewer to draw on could have another barrier", "at electron barriers under 0.17 eV the Fermi level is inside r²SCAN's own conduction band, whose electrons may hold the barrier up", "the search could add or remove atoms at the chemical potentials given, as if from a reservoir, and the interface energy includes what that gained; had the two crystals been their only source, with pure elements left over or the alloy's proportions shifted, the same cells would give 3.27 J/m², or less if those elements reacted in turn", "along (001) this ordered alloy is a stack of pure planes, and the search tried only three of each face's four endings, so which parent compound's layer meets the contact, and a surplus of up to a plane, may come from that limit or from only a slight preference", "the calculated gap is 0.2 to 0.4 eV narrower than the measured one"]}, "run_times": ["structure search with the learned potential PET-MAD, 8 runs (132 to 267 atoms): 422 to 1,304 s each on 16 vCPUs (AMD EPYC).", "r²SCAN relaxation in our DFT code (230 atoms): 804 s on 16 vCPUs (AMD EPYC).", "r²SCAN single point in our DFT code (230 atoms): 509 s on 60 vCPUs (AMD EPYC).", "r²SCAN relaxation in our DFT code, 2 runs (261 to 264 atoms): 203 to 577 s each on 60 vCPUs (AMD EPYC, Intel Xeon).", "r²SCAN single point in our DFT code, 2 runs (261 to 264 atoms): 202 to 341 s each on 60 vCPUs (AMD EPYC, Intel Xeon)."]}